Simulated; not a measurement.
{"formula": "K3Pu2TiS6", "space_group": "C2/m", "property": "effective masses", "method": {"name": "r²SCAN without spin–orbit coupling or phonons, as the bare bands' conductivity masses, averaged over each edge's carriers at 300 K", "program": "The DFT code and BoltzTraP2 26.3.1"}, "notes": ["A carrier's mass is the harmonic mean over directions.", "The distance to the next band is the least at one k-point, among the states within 0.1 eV of the edge.", "The masses are averaged over magnetic domains.", "A density-of-states mass is that of one band with both spins which would hold as many carriers.", "The moments are held in their order, which a real crystal may have lost at 300 K. Another order, even of nearly the same energy, can halve or double a heavy mass.", "Values are capped at 50 mₑ. A heavier mass is only rough, and the interpolation's noise can make it far too light.", "In reality an actinide's 5f bands are much changed by spin–orbit coupling and by correlation, which are left out, so the figures for any edge that is made of them are only a rough guide.", "Coordinates of k are in the reciprocal axes of the conventional cell.", "The remaining notes are on the crystal's structure and ground state.", "A partly filled 5f shell has several states in r²SCAN, and a calculation can end in one that is up to 0.1 eV per atom above the lowest, with another gap and another ranking of the magnetic orders.", "r²SCAN puts the filled 5f levels of plutonium too high and the empty ones too low, so the real gap may be much wider than r²SCAN's.", "The ground state's two gaps alone don't show whether spin–orbit coupling has inverted the bands.", "With spin–orbit coupling a gap in r²SCAN is usually too narrow, unless the bands are inverted, so it needn't be nearer the real one than the gap without.", "r²SCAN can choose the wrong magnetic order, or give one to a crystal that really has none."], "caution": "Some of these results are doubtful; see the notes after them.", "structure": {"cell": {"a": 6.924, "b": 12.059, "c": 7.65, "beta": 107.89}, "sites": [["K", "2a", 0, 0, 0], ["K", "4g", 0, 0.3308, 0], ["Pu", "4h", 0, 0.1654, 0.5], ["Ti", "2d", 0, 0.5, 0.5], ["S", "4i", 0.2547, 0, 0.7], ["S", "8j", 0.2196, 0.3458, 0.6972]], "relaxed_in": "r²SCAN", "starting_structure": "a calculated one from the Alexandria database"}, "values": {"electron_mass_mₑ": 1.2, "electron_masses_by_direction_mₑ": {"along b": 0.75, "at 8° from a": 1.2, "at 8° from the normal to the ab plane": 3.3}, "electron_density_of_states_mass_mₑ": 1.3, "effective_density_of_conduction_states_at_300_K_per_cm3": 3.7e+19, "conduction_bottom_at": "zone-boundary point k = (0, 1, 0)", "distance_to_the_next_conduction_band_of_its_spin_eV": 0.14, "distance_to_the_conduction_bottom_of_the_other_spin_eV": 0.57, "hole_mass_mₑ": 7.5, "hole_masses_by_direction_mₑ": {"along b": 4.7, "along a": 5.8, "normal to the ab plane": "over 50"}, "hole_density_of_states_mass_mₑ": 7.1, "effective_density_of_valence_states_at_300_K_per_cm3": 4.7e+20, "valence_top_at": "Γ", "distance_to_the_next_valence_band_of_its_spin_eV": 0.0, "distance_to_the_valence_top_of_the_other_spin_eV": 1.8}, "ground_state": {"method": "r²SCAN", "program": "dft", "energy_above_hull_meV_per_atom": 39, "magnetic_order": "ferromagnetic", "kind_of_order_is_decided_in_this_method": false}, "notes_on_the_results": {"notes": ["Spin–orbit coupling, which is left out, takes much of r²SCAN's gap, so the real masses may be far from these, and even several times lighter.", "Holes, whose edge lies at Γ: 4.71 mₑ along b, 5.76 along a and 79 normal to the ab plane, with a harmonic mean of 7.53. Their density-of-states mass, that of one band with both spins which would hold as many carriers as all their valleys do, is 7.08 mₑ. At the edge's own wavevector, the next band of its spin lies 0.02 eV lower. Among the states within 0.1 eV of the edge, that vertical distance falls to zero. The other spin's edge lies about 1.80 eV lower.", "The gap of these bands, 0.36 eV, is well under HSE06's, 1.67, so their edges may be other states than the real ones, or have other shapes.", "The real crystal may be a metal, without these band edges.", "A check of the slopes at some points suggests that the interpolation makes the holes about 12% too heavy.", "The remaining notes are on the crystal's structure and ground state.", "The ground state's moments on plutonium are the spins alone, without the orbital moments that spin–orbit coupling brings. The real moments on plutonium, and their order, may be quite different, or they may vanish.", "The magnetic order is undecided, since an order that lay near or below parallel spins in rougher runs has no final run on this structure.", "A distortion to a lower symmetry strains the crystal by up to 0.6% and shifts atoms by up to 0.05 Å, which is averaged out in the structure that is given."], "on_the_method": {"known_error": "We have no test on magnets or on bands as narrow as its holes', whose masses depend strongly on the functional, and whose real carriers often hop as small polarons."}}, "run_times": {"this_property": ["r²SCAN single point with band energies, 5 runs (12 atoms, 160 k-points, spin-polarised): from 2.1 min (bands at 269 k-points) to 3.5 min (bands at 320 k-points) on 16 vCPUs (Intel Xeon), summing to 13 min.", "BoltzTraP2, band interpolation and Boltzmann transport (12 atoms, 10 bands, 623 irreducible k-points): 9 s on 4 vCPUs (AMD EPYC).", "Together these used 3.5 vCPU-hours."]}}